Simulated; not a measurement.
{"formula": "TaB2", "space_group": "P6/mmm", "property": "dilute substitutional solute", "of": {"solute": "Co"}, "method": {"name": "r²SCAN supercell, relaxed in a fixed cell and corrected for its strain", "program": "dft", "known_error": "In pure non-magnetic metals, plain r²SCAN missed 22 measured heats of solution by 0.13 eV on average and up to 0.5, 32 changes of volume by 0.6 Å³ and up to 3.8, with transition metals' the worst, and 18 bindings with a vacancy by 0.07 eV and up to 0.2, and all three heats at saturation were 0.3 to 0.7 eV too high; no compound was checked."}, "notes": ["One atom of Co took the place of one of B or Ta in a supercell of 81 atoms that repeats every 9.3 Å, and the atoms were relaxed in the fixed cell. Each of two unlike sites was calculated.", "No site between the atoms was calculated. Each relaxation kept its starting symmetry, so a lower form with less would have been missed. Zero-point motion and the entropy of vibrations are left out.", "The values leave out spin–orbit coupling."], "caution": "Some of these results are doubtful; see the notes after them.", "values": {"replaces": "B", "heat_of_solution_from_its_element_eV": -0.96, "chemical_potential_of_the_replaced_atom_for_that_heat_from_its_element_eV": -0.46, "heat_of_solution_at_saturation_eV": -0.67, "change_of_volume_Å3_per_solute_atom": 6.6}, "structure": {"cell": {"a": 3.09, "c": 3.306}, "sites": [["Ta", "1a", 0, 0, 0], ["B", "2d", "1/3", "2/3", 0.5]], "relaxed_in": "r²SCAN", "starting_structure": "a measured one from the Crystallography Open Database"}, "ground_state": {"method": "r²SCAN", "program": "dft", "energy_above_hull_meV_per_atom": 65, "magnetic_order": "none"}, "notes_on_the_results": {"notes": ["Its heat of solution on B is −0.96 eV, counted from ferromagnetic fcc Co (space group Fm-3m, lower in r²SCAN than its usual form), so dissolving it gives off heat. That is for the growth of the host that favours the solute most, with a chemical potential, counted from the element at 0 K, of −0.46 eV for B, in equilibrium with solid Ta₃B₄ from the Materials Project. It would be 0.51 eV on Ta, in the growth that favours each. At saturation the heat on B is −0.67 eV, with chemical potentials, counted from the elements at 0 K, of −0.28 eV for Co and −0.46 eV for B, in equilibrium with solid Ta₃B₄ from the Materials Project and solid TaCoB₂ from our own calculations. That heat depends on how stable solid TaCoB₂ really is, for which only a predicted structure was used. With little or no cost even then, it may dissolve far beyond the dilute limit, or form a compound that isn't listed. The host lies 65 meV per atom above its competing phases, which set the chemical potentials. Its own atoms' are on average that much higher, and one element's may be several times that, which would shift the heats. r²SCAN puts the magnetic metal Co too low in energy beside many of its compounds, so a heat that is counted from it may be some tenths of an eV too high, above all where the solute loses its moment.", "Relaxing moves the nearest atoms: 3 B by 0.10 Å outwards on average. By the cell's stress and the host's bulk modulus, each atom of Co would swell the crystal by 6.6 Å³, or 72% of a mean atom's volume. For the fixed cell's strain, 0.04 eV has been taken off its energy there. For so large a misfit, larger cells changed the heats by up to 0.2 eV in our tests. The Co has next to no moment."]}, "run_times": {"this_property": ["Choice of a supercell: 3 s on 16 vCPUs (AMD EPYC).", "r²SCAN single point, 3 runs (3 atoms, 7,938 k-points): 9 to 10 s each on 4 vCPUs, summing to 29 s.", "r²SCAN single point, 4 runs (81 atoms): from 27 s (3×3×3 k-mesh, spin-polarised) to 2.5 min (294 k-points, spin-polarised) on 16 vCPUs (AMD EPYC), summing to 5.8 min.", "r²SCAN relaxation in a fixed cell, 7 runs (81 atoms, 3×3×3 k-mesh): from 18 s (5 steps) to 85 s (spin-polarised, 5 steps) on 16 vCPUs (AMD EPYC), summing to 5.2 min.", "Together these used 3.0 vCPU-hours.", "Its runs, timed or not, include those on the perfect crystal, but not any shared ones behind its elements' energies and its competing phases."]}}